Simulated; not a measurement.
{"formula": "Cs2ThSe3", "space_group": "C2/m", "property": "effective masses", "method": {"name": "r²SCAN+rVV10 without spin–orbit coupling or phonons, as the bare bands' conductivity masses, averaged over each edge's carriers at 300 K", "program": "The DFT code and BoltzTraP2 26.3.1", "known_error": "We have no test on the bands of thorium, whose masses depend strongly on the functional."}, "notes": ["A carrier's mass is the harmonic mean over directions.", "The distance to the next band is the least at one k-point, among the states within 0.1 eV of the edge.", "In reality an actinide's 5f bands are much changed by spin–orbit coupling and by correlation, which are left out, so the figures for any edge that is made of them are only a rough guide.", "Coordinates of k are in the reciprocal axes of the conventional cell.", "The remaining notes are on the crystal's structure and ground state.", "The gap in r²SCAN+rVV10 is typically 20 to 30% too narrow, by our tests."], "structure": {"cell": {"a": 7.92, "b": 13.638, "c": 8.729, "beta": 107.68}, "sites": [["Cs", "2a", 0, 0, 0], ["Cs", "2d", 0, 0.5, 0.5], ["Cs", "4g", 0, 0.3524, 0], ["Th", "4h", 0, 0.1682, 0.5], ["Se", "4i", 0.1788, 0, 0.6923], ["Se", "8j", 0.2365, 0.1947, 0.299]], "relaxed_in": "r²SCAN+rVV10", "starting_structure": "a calculated one from the Alexandria database"}, "values": {"electron_mass_mₑ": 1.1, "electron_masses_by_direction_mₑ": {"at 2° from the normal to the bc plane": 0.95, "along b": 0.98, "at 2° from c": 1.4}, "electron_density_of_states_mass_mₑ": 2.4, "effective_density_of_conduction_states_at_300_K_per_cm3": 9.3e+19, "conduction_bottom_at": "zone-boundary point k = (0, 1, 0)", "distance_to_the_next_conduction_band_eV": 0.13, "hole_mass_mₑ": 1.6, "hole_masses_by_direction_mₑ": {"at 17° from a": 0.93, "along b": 1.6, "at 17° from the normal to the ab plane": 5.0}, "hole_density_of_states_mass_mₑ": 1.8, "effective_density_of_valence_states_at_300_K_per_cm3": 5.9e+19, "valence_top_at": "Γ", "distance_to_the_next_valence_band_eV": 0.16}, "ground_state": {"method": "r²SCAN+rVV10", "program": "dft", "energy_above_hull_meV_per_atom": 0, "magnetic_order": "none"}, "run_times": {"this_property": ["r²SCAN+rVV10 single point with band energies, 6 runs (12 atoms, 3×3×3 k-mesh): from 11 s (bands at 18 k-points) to 61 s (bands at 320 k-points) on 16 vCPUs (Intel Xeon), summing to 3.6 min.", "BoltzTraP2, band interpolation and Boltzmann transport (12 atoms, 9 bands, 572 irreducible k-points): 19 s on 4 vCPUs (Intel Xeon).", "Together these used 58 vCPU-minutes."]}}